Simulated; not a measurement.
{"molecule": "FNO2", "what": "The cross section and rate for the ionisation of nitryl fluoride by electrons, with its polarisability, in the gas", "formula": "FNO2", "about": "Each species is calculated as one molecule in vacuum, in its lowest form found. Molecules are chosen to fill series, and some have never been made.", "series": ["The ions of the nitryl compounds XNO2, in the gas", "The ions of MO2F, in the gas", "The ions of NOₙF, in the gas"], "method": {"structure": "The lowest form found of the neutral, a singlet, from starts that the learned potential OrbMol-v2 proposed. It was relaxed in ωB97X-D3(BJ), in PySCF.", "cross_section": "The binary-encounter-Bethe (BEB) model of Kim and Rudd (Phys. Rev. A 50, 3954), a formula with no fitted constant, on the binding and kinetic energies of Hartree–Fock orbitals from PySCF 2.15.1. Those are in def2-TZVP. The level with the largest share (99%) of the orbital that ωB97X-D3(BJ)'s ion lacks is moved to ωB97M-V's vertical ionisation energy, as is any that lies above that, and the others keep Hartree–Fock's energies, which are often too deep. The rates depend strongly on those levels, so they're rougher than the peak. It's the total over all the ions that a collision gives, but leaves out excitation followed by autoionisation. Orbitals of like energies are listed together.", "on_G₀W₀'s_levels": "The same sum, on ωB97X-D3(BJ)'s orbitals in that basis, with their binding energies from PySCF's G₀W₀ (density-fitted, by analytic continuation), and with no level moved. Each estimates a band of the photoelectron spectrum, without spin–orbit coupling, though beyond about 20 eV a real band often breaks up into satellites. Levels that DFT puts deeper than 40 eV only keep DFT's energies, and are marked so. A level's make-up is Löwdin's, in the free atoms' orbitals.", "dipole_and_polarisability": "ωB97M-V without its VV10 term, in PySCF, with all electrons in x2c-TZVPPall and diffuse functions. The polarisability is the electronic part alone, from the dipole in small static fields."}, "checks_against_measurements": ["On 13 measured peak cross sections of main-group molecules (etchants, CO2 and halides of Si, Ga, Ge and Sn), BEB on Hartree–Fock's levels is off by a mean of 1.54 Å² (20.6%), and it misses the limits that were set beforehand (20% in values, 50% in their differences, and 85% of those with the right sign). Its mean signed error is -9.8%, and its largest is 3.71 Å². Its differences between related molecules are 38% off, and 10 of the 11 that are clearly not zero have the right sign. On those 13, BEB on G₀W₀'s levels is off by 22.7%, and misses the limits too. On 7 more (alcohols, oxides of nitrogen and C2H2), which are too few to judge, the two are off by 12.5% and 20.6%, or 16.1% and 19.5% with a rough value for SiMe4.", "The rates, and the cross sections away from the peak, aren't checked.", "On 240 measured photoelectron bands up to 20 eV, of 50 small closed-shell molecules with no metal (matched in order), G₀W₀ is off by a mean of 0.24 eV (1.6%) and at most 1.0 eV, which passes the limit of 3% that was set beforehand. On 58 measured first bands of closed shells, many with heavy atoms, G₀W₀ is off by a mean of 0.15 eV (1.3%) and at most 0.5 eV, which passes the limit of 3% that was set beforehand. Radicals' aren't checked.", "On 16 measured polarisabilities (of hydrides, halides, three metallocenes and OsO4), ωB97M-V is off by a mean of 0.31 Å³ (3.6%), which passes the limit of 6% that was set beforehand, as do its trends. It had no case like this one, so this counts as unchecked."], "vertical_ionisation_energy_eV": {"ωB97M-V": 13.57, "PBE0-D3(BJ)": 13.4, "r²SCAN-D4": 13.09, "B2GP-PLYP-D3(BJ)": 13.55, "CCSD(T)": 13.45}, "Hartree–Fock_orbitals_[binding_eV,kinetic_eV,electrons]": [[14.6, 64.4, 2], [15.5, 74.3, 2, "moved to the ionisation energy"], [16.0, 75.6, 2], [18.8, 84.3, 2], [19.6, 85.8, 2], [22.4, 74.0, 2], [23.0, 55.2, 2], [23.5, 69.9, 2], [26.6, 81.7, 2], [41.6, 78.0, 2], [43.8, 98.5, 2], [48.1, 77.5, 2], [435.1, 602.4, 2], [562.9, 794.5, 4], [717.9, 1013.5, 2]], "BEB_cross_section_Å²": {"15 eV": 0.0658, "20 eV": 0.554, "30 eV": 1.86, "50 eV": 3.53, "70 eV": 4.3, "100 eV": 4.68, "200 eV": 4.34, "500 eV": 2.88, "1000 eV": 1.84}, "its_peak": {"eV": 116, "Å²": 4.71}, "BEB_rate_coefficient_for_Maxwellian_electrons_m³_per_s": {"kT = 2 eV": {"value": 1.3e-17, "with_the_methods'_highest_and_lowest_ionisation_energies": [1.3e-17, 1.6e-17]}, "kT = 3 eV": {"value": 2e-16, "with_the_methods'_highest_and_lowest_ionisation_energies": [2e-16, 2.2e-16]}, "kT = 5 eV": {"value": 2.2e-15, "with_the_methods'_highest_and_lowest_ionisation_energies": [2.2e-15, 2.3e-15]}, "kT = 10 eV": {"value": 1.8e-14, "with_the_methods'_highest_and_lowest_ionisation_energies": [1.8e-14, 1.9e-14]}}, "on_G₀W₀'s_levels": {"G₀W₀_levels_[binding_eV,kinetic_eV,electrons,make-up]": [[13.5, 78.1, 2, "87% O 2p"], [14.0, 67.9, 2, "99% O 2p"], [14.6, 77.7, 2, "67% O 2p, 32% F 2p"], [16.1, 87.2, 2, "88% F 2p"], [16.7, 83.4, 2, "82% F 2p"], [20.0, 75.0, 2, "57% O 2p, 30% O 2s"], [20.8, 53.6, 2, "53% N 2p, 35% O 2p"], [20.9, 73.9, 2, "43% O 2p, 27% O 2s"], [23.5, 83.3, 2, "27% F 2p, 21% O 2s"], [35.5, 79.3, 2, "51% O 2s, 41% N 2p"], [37.8, 101.0, 2, "66% F 2s"], [40.9, 75.3, 2, "39% N 2s, 29% O 2s", "DFT's"], [402.0, 601.6, 2, "100% N 1s", "DFT's"], [526.0, 793.8, 4, "100% O 1s", "DFT's"], [675.3, 1012.9, 2, "100% F 1s", "DFT's"]], "BEB_cross_section_Å²": {"15 eV": 0.099, "20 eV": 0.784, "30 eV": 2.41, "50 eV": 4.28, "70 eV": 5.09, "100 eV": 5.46, "200 eV": 4.98, "500 eV": 3.27, "1000 eV": 2.08}, "its_peak": {"eV": 110, "Å²": 5.47}, "BEB_rate_coefficient_for_Maxwellian_electrons_m³_per_s": {"kT = 2 eV": 1.9e-17, "kT = 3 eV": 2.8e-16, "kT = 5 eV": 3e-15, "kT = 10 eV": 2.3e-14}, "agreement": "Its first level, at 13.54 eV, is within 1% of ωB97M-V's vertical ionisation energy. Its peak is 16% above that on Hartree–Fock's levels, and its rate at kT = 3 eV is 40% above theirs."}, "in_ωB97M-V": {"dipole_moment_D": 0.25, "mean_polarisability_Å³": 3.32}, "atoms_in_ωB97X-D3(BJ)_Å": "N 0.000 0.000 0.000; O 0.279 -0.827 -0.785; O -0.047 1.173 -0.004; F -0.376 -0.557 1.271", "run_times": ["ωB97X-D3(BJ) relaxations of a neutral species, with its vibrations, and its single points in four functionals and with spin–orbit coupling, and its ions at that structure, its Hartree–Fock orbitals and its dipole in small fields, in PySCF (4 atoms): 101 s on 4 vCPUs (AMD EPYC).", "ωB97X-D3(BJ) single points of a neutral and its cation, with the neutral's Hartree–Fock orbitals and G0W0 levels, in PySCF (4 atoms): 14 s on 4 vCPUs (AMD EPYC)."]}